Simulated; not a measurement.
{"subject": "Segregation of Nb to the coincidence interface of Ir(111) with Ti-terminated TiN(111)", "series": ["Guests at the coincidence interface of Ir(111) with Ti-terminated TiN(111), in which the guest changes", "Nb at the interfaces of Ir (fcc), in which the other material or the faces that meet changes"], "method": "Plane-wave PAW r²SCAN, at a cutoff of 570 eV, with no spin–orbit coupling, zero-point energy or entropy. The periodic cell has 187 sites and one guest for every 1.02 nm² of the interface, 10.9 Å from its images. Its size is fixed, and its second interface, whose atoms are held, is 13.4 Å away across the Ir. The learned potential PET-MAD proposed forms at the interface from 27 starts. r²SCAN relaxed 7 of those forms, mostly the likeliest to be lowest. The perfect crystal, in a cell of 108 sites, was searched likewise. The starts had the guest both on sites and in holes, and an atom that it replaces goes to the perfect crystal. A guest beside a vacancy wasn't tried, and a large one may lie lower there. Nor was it tried on the sites of the TiN or inside that, where it may lie lower. Relaxations ran to 0.015 eV/Å, looser than the program's default, on 4 k-points with a Gaussian smearing of 0.25 eV. Each energy is a single point on 25 k-points, at a smearing of 0.15 eV, with a search for lower electronic states, extrapolated to no smearing. In those the program solves a few k-points and interpolates to the rest, which isn't its default, and the search's trials take a coarser mesh. The other cells' meshes are about as dense. The other methods are such single points on r²SCAN's lowest structures, scaled to their own volume of Ir: PBEsol (480 eV, lengths × 0.9959) and RPBE (480 eV, lengths × 1.011). Neighbours are an element's atoms up to 1.25 times as far as its nearest. A segregation energy is a form's energy less that of the guest's lowest form in the perfect crystal, so a negative one means that the interface binds it. Whether the guest would dissolve or precipitate isn't tested.", "known_errors": "In our tests on 6 cases at interfaces, twice the area moved the lowest segregation energy by 0.04 eV on average (8% of the mean size, and at most 0.11 eV), and the change in the work of separation by 0.07 eV on average (8% of the mean size, and at most 0.18 eV). Harder searches on other potentials found a form over 0.05 eV lower, in the bulk or at the interface, in none of 20 random cases, and on the faces in 4 of 20. None of those tests had a compound wire or SiO2. ", "lab_check": "Too few measurements could be compared to pass or fail our segregation energies at interfaces. Against the only one, a loosely measured enthalpy at Al's interface with Al₂O₃, r²SCAN bound the guest too weakly, by 57% of the measured size.", "clean_interface": {"method": "r²SCAN", "surface_cells_of_wire_and_partner": [16, 13], "angle_between_their_shortest_lattice_vectors_deg": 13.9, "wire_strain_percent": 0, "partner_principal_strains_percent": [0.8, 0.8], "wire_thickness_A": 13.4, "partner_thickness_A": 9.4, "wire_atoms_in_a_full_layer": 16, "wire_atoms_added_at_the_interface": 0, "wires_outer_layers": [{"atoms": 16, "spacing_from_the_partners_first_layer_A": 2.2}], "pairs_across_the_interface": {"Ir-N": {"shortest_A": 3.36}, "Ir-Ti": {"shortest_A": 2.41, "within_3.61_A": {"pairs_per_nm2": 46.9, "mean_A": 2.88}}}, "work_of_separation_J_m2": 5.85, "work_of_parting_one_layer_within_the_wire_J_m2": 3.65, "found_by": "learned potentials' searches over translations and the number of the wire's atoms, with the lowest forms relaxed in r²SCAN. The orientation and termination were chosen, and the interface was kept sharp."}, "in_the_perfect_crystal": [{"form": "in place of Ir", "r²SCAN": {"site_without_the_guest": {"neighbours": "12 Ir at a mean 2.72 Å", "Voronoi_volume_A3": 14.2}, "guest_to_neighbours_A": {"Ir": [2.72, 2.72, 2.72, 2.72, 2.72, 2.72, 2.72, 2.72, 2.72, 2.72, 2.72, 2.72]}, "guest_Voronoi_volume_A3": 14.2, "largest_move_of_the_host_A": 0.03, "guest_Bader_charge_e": 1.64, "guest_Hirshfeld_moment_muB": 0.0}, "PBEsol": {"guest_Hirshfeld_moment_muB": 0.0}, "RPBE": {"guest_Hirshfeld_moment_muB": 0.0}}], "at_the_interface": [{"form": "in place of Ir, 3.4 Å from the plane", "such_places_per_nm2": 2.93, "r²SCAN": {"site_without_the_guest": {"neighbours": "12 Ir at a mean 2.73 Å", "Voronoi_volume_A3": 14.3}, "guest_to_neighbours_A": {"Ir": [2.7, 2.71, 2.71, 2.71, 2.73, 2.73, 2.73, 2.74, 2.75, 2.75, 2.78, 2.78]}, "guest_Voronoi_volume_A3": 14.5, "largest_move_of_the_host_A": 0.04, "guest_Bader_charge_e": 1.62, "guest_Hirshfeld_moment_muB": 0.0, "segregation_energy_eV": 0.18}, "PBEsol": {"guest_Hirshfeld_moment_muB": 0.0}, "RPBE": {"guest_Hirshfeld_moment_muB": 0.0}}, {"form": "in place of Ir, 3.4 Å from the plane", "such_places_per_nm2": 2.93, "r²SCAN": {"site_without_the_guest": {"neighbours": "12 Ir at a mean 2.73 Å", "Voronoi_volume_A3": 14.4}, "guest_to_neighbours_A": {"Ir": [2.7, 2.7, 2.71, 2.72, 2.73, 2.74, 2.75, 2.76, 2.76, 2.77, 2.78, 2.78]}, "guest_Voronoi_volume_A3": 14.6, "largest_move_of_the_host_A": 0.05, "guest_Bader_charge_e": 1.62, "guest_Hirshfeld_moment_muB": 0.0, "segregation_energy_eV": 0.2}}, {"form": "in place of Ir, 3.4 Å from the plane", "such_places_per_nm2": 2.93, "r²SCAN": {"site_without_the_guest": {"neighbours": "12 Ir at a mean 2.74 Å", "Voronoi_volume_A3": 14.5}, "guest_to_neighbours_A": {"Ir": [2.69, 2.71, 2.72, 2.72, 2.75, 2.75, 2.75, 2.76, 2.76, 2.76, 2.77, 2.79]}, "guest_Voronoi_volume_A3": 14.6, "largest_move_of_the_host_A": 0.04, "guest_Bader_charge_e": 1.62, "guest_Hirshfeld_moment_muB": 0.0, "segregation_energy_eV": 0.24}}, {"form": "in place of Ir, 3.4 Å from the plane", "such_places_per_nm2": 2.93, "r²SCAN": {"site_without_the_guest": {"neighbours": "12 Ir at a mean 2.72 Å", "Voronoi_volume_A3": 14.3}, "guest_to_neighbours_A": {"Ir": [2.67, 2.69, 2.71, 2.71, 2.72, 2.74, 2.74, 2.75, 2.75, 2.75, 2.75, 2.8]}, "guest_Voronoi_volume_A3": 14.4, "largest_move_of_the_host_A": 0.08, "guest_Bader_charge_e": 1.61, "guest_Hirshfeld_moment_muB": 0.0, "segregation_energy_eV": 0.28}}, {"form": "in place of Ir, 3.4 Å from the plane", "such_places_per_nm2": 2.93, "r²SCAN": {"site_without_the_guest": {"neighbours": "12 Ir at a mean 2.72 Å", "Voronoi_volume_A3": 14.3}, "guest_to_neighbours_A": {"Ir": [2.7, 2.7, 2.71, 2.71, 2.72, 2.73, 2.74, 2.74, 2.75, 2.75, 2.75, 2.76]}, "guest_Voronoi_volume_A3": 14.4, "largest_move_of_the_host_A": 0.05, "guest_Bader_charge_e": 1.61, "guest_Hirshfeld_moment_muB": 0.0, "segregation_energy_eV": 0.29}}, {"form": "in place of Ir, 3.4 Å from the plane (the tightest site)", "such_places_per_nm2": 0.98, "r²SCAN": {"site_without_the_guest": {"neighbours": "12 Ir at a mean 2.71 Å", "Voronoi_volume_A3": 14.0}, "guest_to_neighbours_A": {"Ir": [2.68, 2.69, 2.69, 2.71, 2.71, 2.71, 2.73, 2.73, 2.73, 2.75, 2.75, 2.75]}, "guest_Voronoi_volume_A3": 14.2, "largest_move_of_the_host_A": 0.05, "guest_Bader_charge_e": 1.61, "guest_Hirshfeld_moment_muB": 0.0, "segregation_energy_eV": 0.35}}, {"form": "in place of Ir, 1.1 Å from the plane (the roomiest site)", "such_places_per_nm2": 2.93, "r²SCAN": {"site_without_the_guest": {"neighbours": "2 Ti at a mean 2.67 Å, 9 Ir at a mean 2.74 Å and 3 N at a mean 3.92 Å", "Voronoi_volume_A3": 14.8}, "guest_to_neighbours_A": {"Ir": [2.64, 2.66, 2.67, 2.68, 2.68, 2.73, 2.76, 2.78, 2.8], "Ti": [2.74, 2.98, 3.38], "N": [3.62, 4.2, 4.33]}, "guest_Voronoi_volume_A3": 15.0, "largest_move_of_the_host_A": 0.1, "guest_Bader_charge_e": 1.22, "guest_Hirshfeld_moment_muB": 0.0, "segregation_energy_eV": 1.58}}], "lowest_form": {"segregation_energy_eV": {"r²SCAN": 0.18, "PBEsol": 0.12, "RPBE": 0.15}, "agreement": "The methods agree on the sign. In r²SCAN, PBEsol and RPBE the guest prefers the bulk. They span 0.06 eV, or 33% of the largest."}, "cohesion": {"method": "The cell is parted between its two materials by 13 Å of vacuum, with a dipole correction, and relaxed. The change in the work of separation is the guest's energy on the faces less that in its lowest form at the interface (Rice and Wang's measure), so a positive one strengthens it and a negative one embrittles it. This is ideal brittle parting, with no plasticity, and it matters only as far as the guest gathers there. r²SCAN relaxed 3 of the potential's forms on the faces. The two materials stay joined at the cell's second interface.", "lab_check": "This sort missed its lab check, of the sign of a guest's effect on adhesion. With the guest in the lowest form that counted on either face, r²SCAN (in some cases r²SCAN+rVV10) had the right sign in 12 of 13 cases where it lowers a measured adhesion, and in 6 of 11 where it raises one (3 of 11 before we found values on oxides' faces unsound, and stopped counting them). With the guest kept on the wire's face those were 9 of 13 and 9 of 11. Most of the measurements are loose, and a bare face can be far more reactive than a real one.", "doubts": ["Some of these results are doubtful; see the notes after them."], "with_the_guest_on_the_face_of_the_wire": {"form": "in place of Ir, 2.1 Å beneath the outermost plane of the face of Ir", "r²SCAN": {"site_without_the_guest": {"neighbours": "12 Ir at a mean 2.71 Å", "Voronoi_volume_A3": 14.0}, "guest_to_neighbours_A": {"Ir": [2.64, 2.64, 2.64, 2.71, 2.71, 2.71, 2.71, 2.71, 2.71, 2.78, 2.78, 2.78]}, "guest_Voronoi_volume_A3": 14.1, "largest_move_of_the_host_A": 0.05, "guest_Bader_charge_e": 1.66, "guest_Hirshfeld_moment_muB": 0.0, "change_in_work_function_eV": -0.05, "segregation_energy_eV": -0.29}, "PBEsol": {"guest_Hirshfeld_moment_muB": 0.0}, "RPBE": {"guest_Hirshfeld_moment_muB": 0.0}, "change_in_work_of_separation_eV_per_guest": {"r²SCAN": -0.48, "PBEsol": -0.39, "RPBE": -0.42}}, "with_the_guest_on_the_face_of_the_other_material": {"form": "added, 2.0 Å beyond the outermost plane of the face of TiN", "r²SCAN": {"guest_to_neighbours_A": {"Ti": [2.65, 2.65, 2.65], "N": [3.64, 3.64, 3.64]}, "largest_move_of_the_host_A": 0.07, "guest_Bader_charge_e": -0.59, "guest_Hirshfeld_moment_muB": 2.29, "change_in_work_function_eV": -0.63}, "PBEsol": {"guest_Hirshfeld_moment_muB": 1.84}, "RPBE": {"guest_Hirshfeld_moment_muB": 2.05}}, "notes_on_the_results": {"doubts": ["In r²SCAN, PBEsol and RPBE, on the faces, the cell without the guest is magnetic, and the guest can change its moments.", "The clean Ir parts more easily within itself, so this isn't where the joint would break, and its own atoms may also gain by staying on the other face."]}}, "structure": {"about": "The lowest form at the interface, relaxed in r²SCAN, in Å, from the guest outwards. The interface is normal to z.", "cell": [[10.875, 0.0, 0.0], [-5.437, 9.418, 0.0], [5.437, -3.139, 22.777]], "atoms": "Nb 0.00 0.00 0.00; Ir 2.70 0.00 -0.05; Ir 1.32 2.36 -0.06; Ir -1.35 -2.34 -0.08; Ir -1.38 2.33 -0.06; Ir 1.33 0.78 -2.25; Ir -1.32 -0.81 2.25; Ir -2.73 -0.01 -0.04; Ir 1.38 -2.36 -0.08; Ir -1.37 0.77 -2.26; Ir -0.01 -1.56 -2.27; Ir -0.02 1.59 2.28; Ir 1.41 -0.83 2.25; Ir 0.04 -3.16 2.09; Ir 2.67 1.63 2.22; Ir -0.03 3.13 -2.26; Ir 2.71 -1.57 -2.27; Ir -2.78 1.52 2.23; Ir -2.74 -1.57 -2.27; Ti 0.33 -0.10 4.41; Ir -2.70 -3.07 2.21; Ir 4.01 2.37 -0.07; Ir -0.03 4.68 -0.04; Ir -1.44 3.87 2.23; Ir 4.05 0.78 -2.27; Ir -4.09 -2.34 -0.04; Ir 4.07 -2.38 -0.04; Ir 2.68 3.14 -2.28; Ir -4.12 2.31 -0.08; Ir 4.06 -0.83 2.27; Ir -2.74 3.11 -2.28; Ir -1.38 -3.92 -2.29; Ir 1.34 -3.93 -2.29; Ir 1.34 -0.79 -4.49; Ir -0.02 1.56 -4.49; Ir -4.10 0.77 -2.28; Ir -1.38 -0.78 -4.48; Ir 1.32 3.98 2.24; Ir 2.73 -3.22 2.21; Ir -4.12 -0.77 2.28; Ti -1.65 2.06 4.42; Ti -2.59 -0.85 4.42; Ti 1.24 2.71 4.42; Ti -0.57 -2.99 4.41; Ir 5.40 -0.01 -0.04; Ir -2.74 4.66 -0.07; Ir 2.69 1.56 -4.51; Ir -0.01 -3.15 -4.50; Ir -2.76 1.57 -4.52; Ti 2.47 -2.26 4.43; Ti 3.34 0.54 4.40; N -0.88 -1.33 5.59; N -0.02 1.56 5.62; N 2.05 -0.59 5.59; Ir -4.16 3.88 2.08; Ir 5.42 -1.57 -2.26; Ir 4.05 -3.94 -2.26; Ir 4.05 -0.80 -4.49; Ir -1.37 3.90 -4.48; Ir 1.33 3.91 -4.49; Ir -2.74 -3.13 -4.48; Ir 2.71 -3.16 -4.48; Ir -4.10 -0.79 -4.49; Ir -5.55 1.57 2.20; N -2.92 0.83 5.60; Ti -4.56 1.30 4.41; N 1.19 -3.48 5.53; Ir 5.44 -3.13 2.26; N 2.91 2.25 5.59; Ir -5.47 3.12 -2.28; Ir 0.00 -0.01 -6.71; Ti -1.27 0.34 6.78; Ti 4.19 3.35 4.41; Ti 1.76 -5.12 4.41; N -2.09 3.74 5.59; Ti 0.80 -1.82 6.76; Ti 1.65 1.08 6.78; Ti 5.41 -1.59 4.43; Ir -1.36 -2.33 -6.68; N -1.71 -4.30 5.53; Ir -5.46 4.71 -0.12; Ir -4.10 3.90 -4.48; Ir 1.38 -2.38 -6.69; Ir 2.70 -0.02 -6.72; Ir 1.32 2.37 -6.72; Ir -1.39 2.32 -6.72; Ir -5.48 1.55 -4.48; Ir -2.76 -0.01 -6.72; N 4.14 -2.77 5.57; N 5.03 0.11 5.57; Ti -0.45 3.24 6.78; Ti -2.13 -2.56 6.78; Ir 5.42 -3.15 -4.49; Ti 4.61 -4.45 4.40; Ti 3.74 -1.08 6.79; Ti -3.36 2.52 6.77; N -4.99 3.02 5.53; N 0.40 -0.13 8.03; Ir 6.76 -3.92 -2.27; Ir -6.83 3.99 2.09; Ir -4.14 2.32 -6.69; Ir 4.08 -2.38 -6.70; Ir -4.10 -2.34 -6.70; Ir -0.02 4.71 -6.72; Ti -0.02 -4.72 6.73; Ti 4.59 1.79 6.77; Ti 2.91 -3.98 6.77; N -2.53 -0.87 8.02; N -1.69 2.03 8.03; N -0.44 -3.04 7.99; N 1.23 2.76 8.03; Ir -2.72 4.66 -6.68; Ir -5.48 -0.02 -6.70; N 2.48 -2.29 8.00; N 3.33 0.60 8.02; Ir -6.83 3.92 -4.47; Ir 0.07 -1.59 -8.97; Ir -1.35 0.76 -9.03; Ir 1.34 0.81 -9.03; N 7.08 -2.10 5.57; N -4.61 1.31 8.01; Ir 8.11 -4.68 -0.08; Ti -0.85 -1.35 9.26; Ti -0.02 1.56 9.30; Ti 7.47 -3.82 4.41; Ti 2.08 -0.61 9.25; Ir -2.69 -1.54 -8.99; Ti 5.82 -3.28 6.79; Ir 2.72 -1.65 -8.98; Ti 6.68 -0.38 6.79; Ir -0.05 3.11 -9.03; N 4.17 3.49 7.99; N 1.65 -5.20 7.99; Ti -2.95 0.81 9.25; N 6.23 -5.00 5.60; N 5.41 -1.58 8.01; Ir -5.46 4.70 -6.64; Ir -6.87 2.34 -6.68; Ir -2.79 3.05 -8.97; Ir -4.17 0.79 -8.98; Ti 1.23 -3.51 9.24; Ti 2.91 2.29 9.26; N 4.56 -4.48 8.02; Ti 4.15 -2.78 9.23; Ti 5.01 0.11 9.23; N -1.24 0.31 10.49; Ir -1.37 5.42 -8.99; N 0.84 -1.84 10.43; Ir -5.46 -1.58 -9.02; N 1.66 1.13 10.49; Ir -5.53 3.16 -8.85; N -2.10 -2.58 10.43; Ti -5.03 3.01 9.24; N -0.49 3.23 10.49; Ir -4.09 5.41 -8.85; N 3.75 -1.07 10.45; N -3.39 2.51 10.43; Ti -0.93 -1.33 -11.17; Ti -0.02 1.56 -11.18; Ir -6.88 0.79 -8.99; Ti 2.05 -0.57 -11.16; Ti 3.31 -5.69 9.26; N -0.02 -4.72 10.40; N 2.87 -4.00 10.43; N 4.60 1.83 10.43; Ti -2.90 0.83 -11.16; Ir -8.19 4.75 -6.68; N 7.50 -3.77 8.01; Ti 7.92 -5.46 6.77; Ti 7.09 -2.08 9.24; Ti -2.07 3.79 -11.17; Ti -3.84 -2.09 -11.17; Ti 0.78 4.42 -11.16; Ti 6.24 -4.96 9.25; Ti 4.16 -2.73 -11.17; N 5.80 -3.28 10.45; N 6.69 -0.40 10.45; Ir -6.76 5.53 -8.85; Ti -4.91 2.96 -11.17; Ir -8.22 3.21 -8.97; Ti -5.83 0.08 -11.17; Ti -4.23 6.04 -11.17; Ti 9.18 -4.25 9.24; Ti -7.94 2.22 -11.17; N 7.92 -5.42 10.43; Ir -9.49 5.54 -8.98; Ti -7.24 5.09 -11.17"}, "run_times": ["relaxations with the learned potential PET-MAD, which propose the guest's sites, 3 runs (108 to 187 atoms): 104 to 160 s each on 16 vCPUs (AMD EPYC, Intel Xeon).", "r²SCAN relaxation, 4 runs (108 to 109 atoms): 135 to 744 s each on 8 vCPUs (AMD EPYC, Intel Xeon).", "r²SCAN single point, with a search for lower electronic states, in the DFT code, 2 runs (108 atoms): 302 to 484 s each on 16 vCPUs (AMD EPYC).", "PBEsol stresses of the perfect crystal, for its lattice, in the DFT code (1 atoms): 5 s on 16 vCPUs (AMD EPYC).", "PBEsol single point, with a search for lower electronic states, in the DFT code (108 atoms): 174 s on 16 vCPUs (Intel Xeon 6975P-C).", "PBEsol single point, with a search for lower electronic states, in the DFT code, 3 runs (108 to 187 atoms): 21 to 77 s each on one H200.", "RPBE stresses of the perfect crystal, for its lattice, in the DFT code (1 atoms): 5 s on 16 vCPUs (AMD EPYC).", "RPBE single point, with a search for lower electronic states, in the DFT code (108 atoms): 137 s on 16 vCPUs (AMD EPYC).", "RPBE single point, with a search for lower electronic states, in the DFT code, 3 runs (108 to 187 atoms): 22 to 76 s each on one H200.", "r²SCAN relaxation, 2 runs (187 atoms): 16 to 57 s each on one H200.", "r²SCAN relaxation, 7 runs (187 atoms): 250 to 938 s each on 16 vCPUs (AMD EPYC, AMD EPYC 9755, Intel Xeon).", "r²SCAN relaxation, 6 runs (187 to 188 atoms): 14 to 69 s each on one H100.", "r²SCAN single point, with a search for lower electronic states, in the DFT code (187 atoms): 132 s on one H200.", "r²SCAN single point, with a search for lower electronic states, in the DFT code, 11 runs (187 to 188 atoms): 83 to 514 s each on one H100.", "PBEsol single point, with a search for lower electronic states, in the DFT code, 3 runs (187 to 188 atoms): 44 to 146 s each on one H100.", "RPBE single point, with a search for lower electronic states, in the DFT code, 3 runs (187 to 188 atoms): 43 to 178 s each on one H100."]}